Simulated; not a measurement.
{"formula": "KSb(PO4)2", "space_group": "R-3", "property": "relaxed structure and formation energy", "method": {"name": "r²SCAN", "program": "dft", "known_error": "On oxides and halides in our tests, it missed measured formation enthalpies by 0.07 eV per atom and volumes by 1% on average. Its competing phases and elements may have used any of our builds. Put on one zero, their energies agreed within 0.13 meV per atom in nine of ten, but about one magnetic run in fifty ended in another state."}, "notes": ["A learned potential took the relaxation's first steps, and DFT finished it. No distortion of lower symmetry was looked for, except any that an order of spins or orbitals brings, so the crystal may be unstable against one.", "The values with spin–orbit coupling rest on a further run, with no atom moved. All the others leave it out.", "The hull is built from a list of measured and predicted phases of these elements, in the same method. Most of those were relaxed by a learned potential and then loosely by DFT, which in a few left the potential's cell as it was.", "A label such as O1 counts that element's sites, in the structure's order.", "The formation energy is relative to bcc K, rhombohedral Sb, black P (measured enthalpies usually start from red P or else from white P, which lies higher) and O₂ molecules.", "Our list of phases has no other structure of this formula, so none was compared.", "The gap in r²SCAN is typically 20 to 30% too narrow, by our tests."], "structure": {"cell": {"a": 4.784, "c": 25.423}, "sites": [["K", "3a", 0, 0, 0], ["Sb", "3b", 0, 0, 0.5], ["P", "6c", 0, 0, 0.2355], ["O", "6c", 0, 0, 0.2936], ["O", "18f", 0.017, 0.3787, 0.8792]], "relaxed_in": "r²SCAN", "before_relaxation": {"source": "a calculated one from the Materials Project", "space_group": "R-3", "cell": {"a": 4.854, "c": 25.847}, "sites": [["K", "3a", 0, 0, 0], ["Sb", "3b", 0, 0, 0.5], ["P", "6c", 0, 0, 0.2352], ["O", "6c", 0, 0, 0.2928], ["O", "18f", 0.0171, 0.3809, 0.8794]]}}, "values": {"formation_energy_eV_per_atom": -2.174, "energy_above_hull_meV_per_atom": 0, "cohesive_energy_eV_per_atom": 4.92, "band_gap_eV": 4.08, "gap_is_direct": false, "least_direct_gap_eV": 4.24, "density_g_per_cm3": 3.47, "volume_Å3_per_atom": 14.0, "magnetic_order": "none", "formation_energy_with_spin_orbit_eV_per_atom": -2.17, "band_gap_with_spin_orbit_eV": 4.07, "least_direct_gap_with_spin_orbit_eV": 4.23, "dimensions_of_bonding": 3, "is_polar": false, "nearest_neighbours_Å": {"P–O": 1.48, "Sb–O": 1.96, "K–O": 2.94}, "neighbours": {"K": "12 O (6 at 2.94 and 6 at 3.55 Å)", "Sb": "6 O at 1.96 Å [SbO₆ octahedron]", "P": "4 O (1 at 1.48 and 3 at 1.56 Å)", "O1": "1 P at 1.48 Å and 3 K at 2.94 Å", "O2": "1 P at 1.56 Å, 1 Sb at 1.96 Å (P–O–Sb 136°) and 1 K at 3.55 Å"}, "shortest_distances_of_other_pairs_Å": {"K–P": 3.72}, "lowest_mixture_of_other_formulas": [{"formula": "SbO(PO4)", "space_group": "C2/c", "share_of_atoms": 0.583, "formation_energy_eV_per_atom": -1.939, "structure_is_from": "the Materials Project"}, {"formula": "KPO3", "space_group": "P2_1/c", "share_of_atoms": 0.417, "formation_energy_eV_per_atom": -2.45, "structure_is_from": "the Materials Project"}], "energy_above_that_mixture_meV_per_atom": -22}, "notes_on_the_results": {"notes": ["Through its 6 O, Sb shares corners with 6 P. Through its 4 O, P shares corners with 3 Sb. That count leaves out K.", "The relaxed crystal is itself among the listed phases, one from the Materials Project, and the Materials Project or the COD lists a sample in its space group.", "No moments survive from a start with parallel spins.", "The band gap is indirect, from the zone-boundary point k = (0, 0, 1.5) to Γ. The least direct gap lies at a point near k = (0, 0, 0.67). Here k is in the reciprocal axes of the conventional cell."]}, "run_times": {"relaxation_and_ground_state": ["r²SCAN single point, 3 runs (12 atoms): from 6 s (32 k-points) to 11 s (256 k-points) on 4 vCPUs (AMD EPYC), summing to 25 s.", "r²SCAN relaxation (12 atoms, 64 k-points, 7 steps): 11 s on 4 vCPUs (AMD EPYC).", "r²SCAN single point with band energies, 4 runs (12 atoms, 64 k-points): from 5 s (bands at 7 k-points) to 12 s (bands at 68 k-points) on 4 vCPUs (AMD EPYC), summing to 30 s.", "r²SCAN+SOC single point with band energies (12 atoms, 32 k-points, bands at 11 k-points): 7 s on 16 vCPUs (AMD EPYC).", "Together these used 6.3 vCPU-minutes."]}}